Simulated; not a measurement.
{"formula": "C15H9BrN2O", "space_group": "P-1", "property": "point defect", "of": {"defect": "C vacancy", "site": ["C", "2i", 0.1376, 0.1575, 0.3659]}, "method": {"name": "r²SCAN+rVV10 supercell at one k-point, searched from several starting structures in PBEsol, corrected for its size, and set against HSE06's band edges", "program": "VASP 6.6.1, with our DFT code for the band edges and the permittivity, and pydefect 0.10.1 for the correction"}, "notes": ["Only the nearest neighbours are listed, so longer bonds may be left out.", "The remaining notes are on the crystal's structure and ground state.", "In a crystal of molecules, the gap in r²SCAN+rVV10 was typically 35 to 45% narrower than by G₀W₀ in our tests."], "caution": "Some of these results are doubtful; see the notes after them.", "values": {"stable_charges": null, "transition_levels": null, "formation_energy_with_fermi_level_at_valence_band_top_eV": null, "formation_energy_with_fermi_level_in_mid_gap_eV": null}, "structure": {"cell": {"a": 6.022, "b": 8.205, "c": 12.515, "alpha": 87.7, "beta": 79.16, "gamma": 86.48}, "sites": [["C", "2i", 0.0169, 0.0672, 0.3002], ["C", "2i", 0.0287, 0.9323, 0.1297], ["C", "2i", 0.0541, 0.2263, 0.4621], ["C", "2i", 0.0853, 0.4712, 0.1853], ["C", "2i", 0.1037, 0.3917, 0.6216], ["C", "2i", 0.1323, 0.0192, 0.1973], ["C", "2i", 0.1376, 0.1575, 0.3659], ["C", "2i", 0.1432, 0.5496, 0.7722], ["C", "2i", 0.1945, 0.1065, 0.8343], ["C", "2i", 0.2055, 0.5603, 0.2446], ["C", "2i", 0.207, 0.3083, 0.5178], ["C", "2i", 0.208, 0.9763, 0.6652], ["C", "2i", 0.241, 0.4805, 0.6734], ["C", "2i", 0.2723, 0.6389, 0.8321], ["C", "2i", 0.3133, 0.0641, 0.7316], ["H", "2i", 0.1226, 0.7748, 0.4993], ["H", "2i", 0.1198, 0.8959, 0.0504], ["H", "2i", 0.1666, 0.4188, 0.1088], ["H", "2i", 0.3053, 0.0532, 0.1694], ["H", "2i", 0.3015, 0.9409, 0.586], ["H", "2i", 0.3162, 0.1714, 0.3328], ["H", "2i", 0.3823, 0.58, 0.2134], ["H", "2i", 0.4161, 0.4942, 0.6357], ["H", "2i", 0.4853, 0.1005, 0.7042], ["O", "2i", 0.4126, 0.3089, 0.4854], ["N", "2i", 0.1155, 0.6279, 0.339], ["N", "2i", 0.3756, 0.7079, 0.8831], ["Br", "2i", 0.3451, 0.2111, 0.9303]], "relaxed_in": "r²SCAN+rVV10", "starting_structure": "a measured one from the Crystallography Open Database"}, "ground_state": {"method": "r²SCAN+rVV10", "program": "our DFT code", "energy_above_hull_meV_per_atom": 331, "magnetic_order": "none"}, "notes_on_the_results": {"notes": ["Charges from +2 to −2 were calculated, in a supercell of 112 atoms whose images lie 9.9 Å apart. There, at one mean-value k-point, away from Γ, VASP relaxed ten defect structures with PBEsol, and then, with r²SCAN+rVV10, the best at each charge that the defect held. A relaxation stops, often at its first step in the second functional, once it is predicted to gain under 4 meV more in the first or 8 meV in the second, and that gain is counted. One that runs out of steps may have up to 50 meV left. The size correction (after Kumagai and Oba) uses a static permittivity of 2.7 to 5.3 by axis. Of three sites it is on the one that is lowest at a charge of 0, by 1.39 and 3.02 eV in PBEsol. Its other charges were started only there, and on another site its levels may differ. Of the 15 sites that C has, only three were calculated.", "The band edges are HSE06's, by our DFT code, 2.9 eV apart. Aligned by the mean electrostatic potential, HSE06's valence-band top lies 0.31 eV below r²SCAN+rVV10's, and its conduction-band bottom 0.38 eV above r²SCAN+rVV10's, whose gap is 2.25 eV with the supercell's settings. Unless it is said below, a deep level stays put while those edges move, so its depth changes by that edge's shift.", "The defect's levels aren't settled, since at a charge of +2, +1, −1 and −2 the whole cell rearranged. Started from the same rearrangement, the perfect supercell gains nothing that matters in PBEsol, so the rearrangement is the defect's own, and reaches too far for this cell.", "The study goes on without counting those runs of the defect, so none of the numbers below is settled. That leaves no calculated state at a charge of +2, +1, −1 and −2, though one there may be stable. It may lie far lower, so any formation energy below may be far too high, and any charge beyond those that were calculated is a guess. The states that are counted give no level in the gap.", "At a charge of 0, one H atom nearby moves 2.1 Å, into the empty site, and then has 1 C at 1.10 Å, while one other H atom moves 1.2 Å towards the site, and 3 atoms have between them formed 1 C–H bond of 1.10 Å and 1 C–C bond of 1.50 Å.", "Formation energy, not settled: −0.02 eV with the Fermi level in mid-gap (−0.02 eV at the valence-band top and −0.02 eV at the conduction-band bottom), with a chemical potential, counted from the element at 0 K, of 0.00 eV for C, in equilibrium with elemental C, solid NH₃·H₂O, solid CH₄ from the Materials Project and solid H₂O from the Materials Project. By these energies the crystal can't form from Br₂, H₂, N₂ and O₂ at 1000 K and 1 bar (−1.08 eV for Br, −0.71 eV for H, −1.03 eV for N and −1.10 eV for O), so, of the growths that its competing phases allow, the one that needs the least of those gases is taken, whether or not it is the best. Where the energy is below zero, the defect would form until it had moved the Fermi level. These energies put the crystal 331 meV per atom above its competing phases of other formulas, so it is taken as level with them, which narrows the chemical potentials' range or fixes them.", "At a charge of +2, +1, −1 and −2 at least one starting structure didn't settle, or rearranged the whole cell, and is left out."], "on_the_method": {"known_error": "This sort of defect wasn't checked systematically, but donors' levels deeper than 0.1 eV were 0.4 eV from measured ones on average, and anion vacancies' 0.6 eV; formation energies were 0.5 eV off for Schottky and Frenkel pairs, nearly all in halides, and a like calculation of neutral oxygen vacancies was 0.8 eV off."}}, "run_times": {"this_property": ["Our DFT code, r²SCAN single point, 2 runs (56 atoms): 9 s (16 k-points) and 18 s (72 k-points) on 16 vCPUs (AMD EPYC).", "Our DFT code, r²SCAN single point with band energies, 4 runs (56 atoms): from 11 s (16 k-points, bands at 30 k-points) to 19 s (16 k-points, bands at 83 k-points) on 16 vCPUs, summing to 61 s.", "Our DFT code, HSE06 single point with band energies (56 atoms, 16 k-points, bands at 4 k-points): 4.5 min on 32 vCPUs (Intel Xeon).", "Our DFT code, r²SCAN DFPT Γ-point phonons, permittivity and Born charges with their ground state (56 atoms, 30 k-points, further k-points of its own for the field's response): 5.0 min on 16 vCPUs (Intel Xeon).", "pydefect, finite-size charge corrections, 11 runs: 2 s each on 4 vCPUs (AMD EPYC), summing to 22 s.", "Its runs, timed or not, include those on the perfect crystal, and any on an element, but not those behind its hull of competing phases."]}}